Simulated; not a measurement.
{"formula": "Fe3OF5", "space_group": "Pmn2_1", "property": "band gap", "method": {"name": "HSE06, without phonons or spin–orbit coupling", "program": "dft", "known_error": "In our tests on 44 magnetic insulators of 3d metals, HSE06 missed the measured gap, mostly an edge of absorption, by 0.7 eV on average, and was usually too wide."}, "notes": ["Coordinates of k are in the reciprocal axes of the conventional cell.", "The remaining notes are on the crystal's structure and ground state.", "r²SCAN+U can choose the wrong magnetic order, or give one to a crystal that really has none."], "caution": "The crystal's structure or ground state is in some doubt; see the notes after the results.", "structure": {"cell": {"a": 3.149, "b": 4.748, "c": 14.194}, "sites": [["Fe", "2a", 0, 0.2107, 0], ["Fe", "2a", 0, 0.2315, 0.3489], ["Fe", "2a", 0, 0.2672, 0.6774], ["O", "2a", 0, 0.9485, 0.4466], ["F", "2a", 0, 0.5294, 0.2465], ["F", "2a", 0, 0.5412, 0.9166], ["F", "2a", 0, 0.569, 0.576], ["F", "2a", 0, 0.9491, 0.1093], ["F", "2a", 0, 0.9608, 0.7729]], "relaxed_in": "r²SCAN+U (U = 2.5 eV on Fe)", "starting_structure": "a calculated one from the Alexandria database"}, "values": {"band_gap_eV": 1.23, "gap_type": "direct", "valence_top_at": "zone-boundary point k = (0.5, 0.5, 0.5)", "conduction_bottom_at": "zone-boundary point k = (0.5, 0.5, 0.5)", "least_direct_gap_eV": 1.23, "sizes_of_the_largest_moments_within_atomic_spheres_μB": {"Fe": 3.97, "O": 0.28}}, "ground_state": {"method": "r²SCAN+U", "program": "dft", "energy_above_hull_meV_per_atom": 23, "band_gap_eV": 0.71, "magnetic_order": "antiferromagnetic"}, "notes_on_the_results": {"notes": ["The valence bands are as high at the zone-boundary point k = (0.5, 0.5, 0), to within 0.01 eV.", "The remaining notes are on the crystal's structure and ground state.", "Another structure of this formula, one from the Materials Project in space group C2/m, lies 9 meV per atom below the crystal.", "In rougher runs, whose k-points may differ, another magnetic order lies only 3.4 meV per Fe above the one that is given, and has a gap in r²SCAN+U that is about 0.4 eV wider."]}, "run_times": {"this_property": ["HSE06 single point with band energies (18 atoms, 30 k-points, bands at 6 k-points, spin-polarised): 61 s on 16 vCPUs (AMD EPYC)."]}}